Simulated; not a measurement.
{"material": "A monolayer of TaOClBr (Cl above, Br below), of NbOI₂'s type", "series": ["Monolayers of NbOI₂'s type, with X, Cl and Br (Cl above, Br below): the element X changes", "Monolayers of NbOI₂'s type, with Ta, Cl and X (Cl above, X below): the element X changes"], "method": "Plane-wave PAW DFT in VASP, with static nuclei and a dipole correction, for a free-standing layer. It's relaxed in r²SCAN+rVV10 at 700 eV and 8×6 k-points, and everything is relaxed again in each of r²SCAN, PBEsol and LDA. The polar form's lattice is relaxed. HSE06 gives single points on the r²SCAN+rVV10 structures, at 450 eV and 6×4 k-points. Levels are generalised Kohn–Sham ones, on the mesh and the lines of symmetry, or for HSE06 on its mesh and at the main method's edges and valleys. Spin–orbit coupling is left out unless it's named, and starts with spin were tried in r²SCAN+rVV10. The layer's type of structure is assumed, and it may never have been made in that form. The polar form is tested by shaking it and relaxing it again without symmetry, in one cell. A reversal is the same in every cell, on the polar form's lattice. Its path is a climbing-image elastic band without symmetry, by way of the lowest of several forms that lie midway between the polarities. Any other of those that lies under that band's top gets a band too, and the lowest top, to within 1%, is the barrier. It's tested for a lower way beside it, by its curvatures or, if it's a midway form, by a shake. HSE06's barrier is only the highest of its energies at the summits and wells of r²SCAN+rVV10's path, and not its own saddle's. Real layers switch by nuclei and moving walls, so the barrier gives no coercive field or Curie temperature. The FFT grids are set by hand, so that compared runs share them, and VASP warns wherever one is under its accurate size.", "definitions": "The layer has metal–oxygen chains along x, which halogens bridge along y, in a rectangular cell of 8 atoms. Its polar shift is the metals' along x, from midway between their oxygens. The pairing is the difference between the long and short metal–metal distances along y. The polarisation is the dipole per area, from Berry phases on the straight way from no shift, and the effective charge is a metal's share of that dipole over the shift. The potential's step is the electrostatic potential in the vacuum above less that below, and so is positive where the dipole points up. An electron's vacuum level is that much higher below than above.", "known_errors": ["Against measurements, r²SCAN+rVV10's mean absolute error, as a share of their mean, is 0.4% for lattice constants (16 values; 8% in changes between like cases, with 15 of 16 the right way; mark met); 21% for polar displacements in the types of NbOI₂ and CuInP₂S₆ (8 values, mostly too low; 33% in changes between like cases, with 5 of 5 the right way; mark missed); 5% for the metals' pairing in NbOI₂'s type (3 values, mostly too high; 16% in changes between like cases, with 3 of 3 the right way; mark met); and it's right on whether one cell is polar, antipolar or centred for 17 of 17 compounds (mark met). The marks are our own, and were set beforehand. Nearly all those measurements are of bulk crystals, and some at room temperature. They don't include the lattices of SnS, SnSe, GeS or GeSe, on which the methods differ far more.", "Polarisations and barriers weren't checked against measurements. In an early sample of these monolayers, r²SCAN+rVV10's barriers differ from the RPA's by 4.6% (4 cases, mostly above, and 8% at worst). A barrier depends steeply on the lattice. Repeats with other shakes and four times the search found no lower form, and moved the relaxed barriers by up to 0.2 meV a cell in SnS, GeSe and In₂Se₃, and 2.5 meV (0.9%) in CuInP₂S₆.", "In an early sample, Quantum ESPRESSO differs from VASP by 0.1% (2 cases, mostly below, and 0.8% at worst) in the polarisation, and 3.0% (2 cases, and 47% at worst) in the barrier. Each such percentage is the sum of the differences' sizes over the sum of the values'. A later case can differ by more than the sample's worst.", "Band edges and gaps weren't checked against measurements. These methods' gaps, HSE06's included, are usually under a free layer's quasiparticle gap."], "verdict": {"r²SCAN+rVV10": "It has no polar well of 0.1 meV a cell or more.", "r²SCAN": "It has no polar well of 0.1 meV a cell or more.", "PBEsol": "It has no polar well of 0.1 meV a cell or more.", "LDA": "It has no polar well of 0.1 meV a cell or more.", "methods_agree_on_whether_it_has_a_stable_polar_form": "yes"}, "form_relaxed_from_a_polar_start": {"r²SCAN+rVV10": {"lattice_A": [3.835, 6.783], "thickness_A": 4.08, "polar_shift_A": 0.0, "pairing_A": 0.937}, "r²SCAN": {"lattice_A": [3.841, 6.818], "thickness_A": 4.08, "polar_shift_A": 0.0, "pairing_A": 0.952}, "PBEsol": {"lattice_A": [3.841, 6.767], "thickness_A": 4.04, "polar_shift_A": 0.0, "pairing_A": 0.9}, "LDA": {"lattice_A": [3.82, 6.705], "thickness_A": 4.02, "polar_shift_A": 0.0, "pairing_A": 0.875}, "r²SCAN+rVV10_bonds_A": ["Ta: 2 O at 1.92, 1 Cl at 2.45, 1 Cl at 2.54, 1 Br at 2.57, 1 Br at 2.65"], "potential's_step_V": {"r²SCAN+rVV10": -0.435, "r²SCAN": -0.437, "PBEsol": -0.433, "LDA": -0.423, "HSE06": -0.447}, "gap_eV": {"r²SCAN+rVV10": 1.196, "r²SCAN": 1.175, "PBEsol": 0.843, "PBEsol with spin–orbit coupling": 0.812, "LDA": 0.806, "HSE06": 1.875}, "valence_and_conduction_edges_against_the_vacuum_above_eV": {"r²SCAN+rVV10": [-6.039, -4.843], "r²SCAN": [-6.02, -4.845], "PBEsol": [-5.709, -4.866], "PBEsol with spin–orbit coupling": [-5.71, -4.898], "LDA": [-5.886, -5.08], "HSE06": [-6.467, -4.592]}, "their_places": {"r²SCAN+rVV10": ["X", "Y"], "PBEsol with spin–orbit coupling": ["0.50 of the way from X to S", "Y"], "HSE06": ["X", "Y"]}}, "other_forms'_energies_on_that_lattice_meV_per_cell": {"with no polar shift": {"r²SCAN+rVV10": 0.0, "r²SCAN": 0.02, "PBEsol": 0.01, "LDA": 0.01}, "with the cell's two metals shifted opposite ways": {"r²SCAN+rVV10": "relaxes to no shift", "r²SCAN": "relaxes to no shift", "PBEsol": "relaxes to no shift", "LDA": "relaxes to no shift"}}, "other_forms'_energies_on_their_own_lattices_meV_per_cell": {"with no polar shift": {"r²SCAN+rVV10": 0.0, "r²SCAN": 0.02, "PBEsol": 0.01, "LDA": 0.01}, "with the cell's two metals shifted opposite ways": {"r²SCAN+rVV10": "relaxes to no shift", "r²SCAN": "relaxes to no shift", "PBEsol": "relaxes to no shift", "LDA": "relaxes to no shift"}}, "other_forms_in_larger_cells": {"search": "The learned potential PET-MAD relaxed 96 shaken starts in cells of 1×1, 2×1 and 1×2, on the polar form's lattice. It found no other form lower than 10 meV an atom above the polar one."}, "r²SCAN+rVV10_structure_relaxed_from_a_polar_start": {"cell_A": [[3.8351, 0.0, 0.0], [0.0, 6.7835, 0.0], [0.0, 0.0, 19.0]], "fractional_positions": {"Ta": "0.0129 0.7845 0.5040; 0.0129 0.2155 0.5040", "O": "0.5129 0.7733 0.5044; 0.5129 0.2267 0.5044", "Cl": "0.0129 0.0000 0.6073; 0.0129 0.5000 0.5907", "Br": "0.0129 0.0000 0.3927; 0.0129 0.5000 0.4083"}}, "run_times": ["r²SCAN+rVV10 relaxation in VASP, 5 runs (8 atoms): 283 to 2,049 s each on 16 vCPUs (AMD EPYC, Intel Xeon).", "r²SCAN+rVV10 single point and bands in VASP (8 atoms): 560 s on 32 vCPUs (AMD EPYC).", "r²SCAN+rVV10 relaxation in VASP, 3 runs (8 atoms): 816 to 1,469 s each on 32 vCPUs (AMD EPYC).", "r²SCAN relaxation in VASP, 4 runs (8 atoms): 234 to 1,888 s each on 16 vCPUs (AMD EPYC, Intel Xeon).", "r²SCAN single point and bands in VASP (8 atoms): 631 s on 32 vCPUs (Intel Xeon).", "r²SCAN relaxation in VASP, 4 runs (8 atoms): 261 to 5,597 s each on 32 vCPUs (AMD EPYC).", "PBEsol relaxation in VASP, 6 runs (8 atoms): 152 to 1,144 s each on 16 vCPUs (AMD EPYC, Intel Xeon).", "PBEsol single point and bands in VASP (8 atoms): 240 s on 32 vCPUs (AMD EPYC).", "PBEsol single point and bands with spin–orbit coupling in VASP (8 atoms): 1,023 s on 32 vCPUs (AMD EPYC).", "LDA relaxation in VASP, 6 runs (8 atoms): 104 to 1,298 s each on 16 vCPUs (AMD EPYC, Intel Xeon).", "LDA single point and bands in VASP (8 atoms): 278 s on 32 vCPUs (Intel Xeon).", "HSE06 single point in VASP (8 atoms): 852 s on 32 vCPUs (AMD EPYC).", "r²SCAN+rVV10 single points with spin in VASP (8 atoms): 1,564 s on 16 vCPUs (Intel Xeon).", "a search for other forms with the learned potential PET-MAD (16 atoms): 112 s on 16 vCPUs (AMD EPYC)."]}